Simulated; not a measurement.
{"formula": "SrCaPb2Br8", "space_group": "P2/m", "property": "electric field gradients and quadrupole couplings", "method": {"name": "r²SCAN+rVV10", "program": "dft", "known_error": "In our tests on 74 crystals, 83 quadrupole couplings of various elements lay typically 10% from the measured ones, and within 25% four times in five, though small ones can be far off."}, "notes": ["The gradients are for atoms at rest. Vzz is the tensor's principal value of largest size. A coupling is the size of eQVzz/h, for the isotope's tabulated quadrupole moment Q (Stone, IAEA, INDC(NDS)-0833, 2021). A site's number counts its element's sites in the structure's order.", "Spin–orbit coupling is left out, which can move the gradients at and beside Pb. In our tests it moved some heavy elements' by next to nothing, and Bi's in Bi₂Se₃ by over half.", "We haven't compared a gradient at Pb with measurement, so the known error doesn't cover it.", "The remaining notes are on the crystal's structure and ground state.", "Without spin–orbit coupling, the gap in r²SCAN+rVV10 of a halide of Tl or Pb is typically about 10% too narrow.", "With spin–orbit coupling a gap in r²SCAN+rVV10 is usually too narrow, so it needn't be nearer the real one than the gap without."], "caution": "Some of these results are doubtful; see the notes after them.", "values": {"sites": {"Sr": {"Vzz_1e21_V_per_m2": 2.01, "asymmetry": 0.92, "isotope": "87Sr", "quadrupole_coupling_size_MHz": 14.8, "highest_NQR_line_MHz": 2.29}, "Ca": {"Vzz_1e21_V_per_m2": -0.52, "asymmetry": 0.88, "isotope": "43Ca", "quadrupole_coupling_size_MHz": 0.516, "highest_NQR_line_MHz": 0.101}, "Pb": {"Vzz_1e21_V_per_m2": -3.83, "asymmetry": 0.59}, "Br1": {"Vzz_1e21_V_per_m2": -13.6, "asymmetry": 0.09, "Vzz_axis": "at 84° to its shortest bond (to Pb)", "isotope": "79Br", "quadrupole_coupling_size_MHz": 102, "highest_NQR_line_MHz": 51.0}, "Br2": {"Vzz_1e21_V_per_m2": -15.8, "asymmetry": 0.32, "Vzz_axis": "at 74° to its shortest bond (to Ca)", "isotope": "79Br", "quadrupole_coupling_size_MHz": 118, "highest_NQR_line_MHz": 60.1}, "Br3": {"Vzz_1e21_V_per_m2": 11.8, "asymmetry": 0.98, "isotope": "79Br", "quadrupole_coupling_size_MHz": 88.2, "highest_NQR_line_MHz": 50.7}}}, "structure": {"cell": {"a": 6.722, "b": 8.948, "c": 7.049, "beta": 90.24}, "sites": [["Sr", "1a", 0, 0, 0], ["Ca", "1b", 0, 0.5, 0], ["Pb", "2l", 0.5, 0.2554, 0.5], ["Br", "2m", 0.2486, 0, 0.6431], ["Br", "2n", 0.2382, 0.5, 0.6572], ["Br", "4o", 0.247, 0.2611, 0.1444]], "relaxed_in": "r²SCAN+rVV10", "starting_structure": "a calculated one from the Alexandria database"}, "ground_state": {"method": "r²SCAN+rVV10", "program": "dft", "energy_above_hull_meV_per_atom": 43, "magnetic_order": "none"}, "notes_on_the_results": {"notes": ["By Löwdin's projections, Br1's p orbital along the axis of Vzz holds 1.90 electrons, and the two across it 1.76 each on average; Br2's p orbital along the axis of Vzz holds 1.92 electrons, and the two across it 1.76 each on average; Br3's p orbital along the axis of Vzz holds 1.73 electrons, and the two across it 1.87 each on average. These counts move charge from anions to cations, so they compare only between sites with like neighbours, and to about 0.03 electron. In our tests an imbalance of under 0.2 electron followed the gradient poorly.", "Where the asymmetry is near 1, Vzz's sign and axis say little."]}, "run_times": {"this_property": ["r²SCAN+rVV10 single point with electric field gradients (12 atoms, 96 k-points): 15 s on 16 vCPUs (Intel Xeon).", "r²SCAN+rVV10 single point (12 atoms, 96 k-points): 15 s on 16 vCPUs (Intel Xeon).", "Together these used 8.0 vCPU-minutes."]}}